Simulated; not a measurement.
{"formula": "MnPd2Te3", "space_group": "P2_1/m", "property": "relaxed structure and formation energy", "method": {"name": "r²SCAN+rVV10", "program": "dft", "known_error": "On layered crystals in our tests, it missed measured formation enthalpies by 0.08 eV per atom and volumes by 1.9% on average. Its competing phases and elements may have used any of our builds. Put on one zero, their energies agreed within 0.13 meV per atom in nine of ten, but about one magnetic run in fifty ended in another state."}, "notes": ["A learned potential took the relaxation's first steps, and DFT finished it. No distortion of lower symmetry was looked for, except any that an order of spins or orbitals brings, so the crystal may be unstable against one.", "The values with spin–orbit coupling rest on a further run, with no atom moved and the spins started along c. All the others leave it out.", "The hull is built from a list of measured and predicted phases of these elements, in the same method. Most of those were relaxed by a learned potential and then loosely by DFT, which in a few left the potential's cell as it was.", "In our tests the cohesive energies of 22 transition metals missed by 0.4 eV per atom on average, and a compound carries its elements' errors in proportion.", "The states at the Fermi level are averaged over about 0.1 eV.", "A label such as Pd1 counts that element's sites, in the structure's order.", "Our list of phases has no other structure of this formula, so none was compared.", "r²SCAN+rVV10 can give a metal moments that are too large, or that the real one lacks, and can choose the wrong order."], "values": {"formation_energy_eV_per_atom": -0.306, "energy_above_hull_meV_per_atom": 133, "cohesive_energy_eV_per_atom": 3.62, "band_gap_eV": 0.0, "states_at_fermi_level_per_eV_per_atom": 0.57, "unenhanced_sommerfeld_coefficient_mJ_per_K2_per_mol_of_atoms": 1.34, "density_g_per_cm3": 7.66, "volume_Å3_per_atom": 23.51, "magnetic_order": "antiferromagnetic", "kind_of_order_is_decided_in_this_method": true, "net_moment_μB_per_formula_unit": 0.0, "formation_energy_with_spin_orbit_eV_per_atom": -0.301, "band_gap_with_spin_orbit_eV": 0.0, "states_at_fermi_level_with_spin_orbit_per_eV_per_atom": 0.57, "dimensions_of_bonding": 2, "is_polar": false, "nearest_neighbours_Å": {"Pd–Te": 2.62, "Mn–Pd": 2.82}, "neighbours": {"Mn": "5 Pd (1 at 2.82, 2 at 2.88 and 2 at 2.93 Å) and 5 Te (2 at 2.83, 1 at 2.85 and 2 at 3.01 Å)", "Pd1": "4 Te (1 at 2.62, 2 at 2.64 and 1 at 2.82 Å), 2 Pd at 2.75 Å and 3 Mn (1 at 2.82 and 2 at 2.88 Å) [PdTe₄ tetrahedron, angles 97 to 120°]", "Pd2": "4 Te (3 at 2.63 and 1 at 2.68 Å), 2 Mn at 2.93 Å and 2 Pd at 3.01 Å [PdTe₄ tetrahedron, angles 95 to 121°]", "Te1": "3 Pd (2 at 2.63 and 1 at 2.68 Å) and 1 Mn at 2.85 Å", "Te2": "3 Pd (2 at 2.64 and 1 at 2.82 Å) and 2 Mn at 3.01 Å", "Te3": "2 Pd at 2.62 and 2.63 Å and 2 Mn at 2.83 Å"}, "shortest_distances_of_other_pairs_Å": {"Mn–Mn": 3.97}, "lowest_mixture_of_other_formulas": [{"formula": "Pd3Te2", "space_group": "R32", "share_of_atoms": 0.417, "formation_energy_eV_per_atom": -0.389, "structure_is_from": "OQMD"}, {"formula": "MnTe", "space_group": "P4/nmm", "share_of_atoms": 0.333, "formation_energy_eV_per_atom": -0.568, "structure_is_from": "our own calculations"}, {"formula": "PdTe2", "space_group": "P-3m1", "share_of_atoms": 0.25, "formation_energy_eV_per_atom": -0.349, "structure_is_from": "the Materials Project"}], "energy_above_that_mixture_meV_per_atom": 133}, "structure": {"cell": {"a": 7.32, "b": 3.972, "c": 9.875, "beta": 100.65}, "sites": [["Mn", "2e", 0.197, 0.25, 0.2088], ["Pd", "2e", 0.0605, 0.25, 0.9227], ["Pd", "2e", 0.6076, 0.25, 0.5984], ["Te", "2e", 0.5841, 0.25, 0.3239], ["Te", "2e", 0.7065, 0.25, 0.9967], ["Te", "2e", 0.9735, 0.25, 0.6529]], "relaxed_in": "r²SCAN+rVV10", "before_relaxation": {"source": "a calculated one from the Alexandria database", "space_group": "P2_1/m", "cell": {"a": 7.583, "b": 3.793, "c": 10.262, "beta": 102.25}, "sites": [["Mn", "2e", 0.2062, 0.25, 0.2078], ["Pd", "2e", 0.0646, 0.25, 0.9213], ["Pd", "2e", 0.611, 0.25, 0.5874], ["Te", "2e", 0.5654, 0.25, 0.313], ["Te", "2e", 0.7027, 0.25, 0.9686], ["Te", "2e", 0.9666, 0.25, 0.6609]]}}, "notes_on_the_results": {"notes": ["Through its 5 Te, Mn shares edges with 2 Mn and 5 Pd, and corners with 3 Pd. Through its 4 Te, Pd1 shares edges with 3 Mn and 2 Pd, and corners with 2 Mn and 3 Pd (Pd–Te–Pd 97 to 105°). Through its 4 Te, Pd2 shares edges with 2 Mn and 2 Pd, and corners with 1 Mn and 3 Pd (Pd–Te–Pd 98 to 105°).", "The strongest bonds, judged by their lengths, form layers, and the shortest contact between those is Te–Te at 3.51 Å.", "The formation energy is relative to antiferromagnetic δ-Mn (lower in r²SCAN+rVV10 than its usual form), fcc Pd (ferromagnetic in r²SCAN+rVV10, unlike the real metal; the moments lower that metal by about 10 meV per Pd atom) and trigonal Te.", "The MnTe in the mixture lies 12 meV per atom below its usual form, which is in space group P6_3/mmc (COD 1537607)."]}, "run_times": {"relaxation_and_ground_state": ["The learned potential PET-OMat, first guess at the structure, which DFT may not use (12 atoms): 12 s on 4 vCPUs (AMD EPYC).", "r²SCAN+rVV10 single point (12 atoms, 36 k-points, spin-polarised): 27 s on 4 vCPUs (Intel Xeon).", "r²SCAN+rVV10 single point, 13 runs (spin-polarised, light settings): from 12 s (12 atoms, 120 k-points) to 50 s (24 atoms, 60 k-points) on 16 vCPUs, summing to 5.8 min.", "r²SCAN+rVV10 relaxation, 5 runs (spin-polarised): from 27 s (12 atoms, 320 k-points, 4 steps) to 1.7 min (12 atoms, 140 k-points, 12 steps) on 16 vCPUs, summing to 5.6 min.", "r²SCAN+rVV10 single point with band energies (24 atoms, 160 k-points, bands at 140 k-points, spin-polarised): 3.1 min on 16 vCPUs (Intel Xeon).", "r²SCAN+rVV10 single point with density of states (24 atoms, 42 k-points, 336-point k-mesh for the density of states, spin-polarised): 1.7 min on 16 vCPUs (Intel Xeon).", "r²SCAN+rVV10+SOC single point with density of states (24 atoms, 42 k-points, 336-point k-mesh for the density of states): 8.1 min on 16 vCPUs (Intel Xeon).", "Together these used 6.5 vCPU-hours."]}}